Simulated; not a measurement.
{"formula": "SrLaAuTe2Se", "space_group": "Cmcm", "property": "Mössbauer parameters", "of": {"nucleus": "197Au"}, "method": {"name": "r²SCAN+rVV10", "program": "dft", "known_error": "Those of linear gold(I) were 11 to 38% too small, and those of square-planar gold(III) up to 1.9 mm/s off, most of all where the measured one is near zero."}, "notes": ["Spin–orbit coupling is left out, which can move the gradients at and beside Au and Te. In our tests it moved some heavy elements' by next to nothing, and Bi's in Bi₂Se₃ by over half.", "The remaining notes are on the crystal's structure and ground state.", "Without spin–orbit coupling, a narrow gap in r²SCAN+rVV10 of a compound of Sb, Te, Hg or Tl can be too wide as well as too narrow.", "With spin–orbit coupling a gap in r²SCAN+rVV10 is usually too narrow, so it needn't be nearer the real one than the gap without."], "structure": {"cell": {"a": 4.422, "b": 14.616, "c": 11.108}, "sites": [["Sr", "4c", 0, 0.2649, 0.25], ["La", "4a", 0, 0, 0], ["Au", "4c", 0, 0.5269, 0.25], ["Te", "8f", 0, 0.3476, 0.5652], ["Se", "4c", 0, 0.9178, 0.25]], "relaxed_in": "r²SCAN+rVV10", "starting_structure": "a calculated one from the Open Quantum Materials Database"}, "values": {"sites": {"Au": {"isomer_shift_mm_per_s": null, "quadrupole_splitting_mm_per_s": -1.0, "Vzz_1e21_V_per_m2": -8.94, "asymmetry": 0.56, "Vzz_axis": "along c"}}}, "ground_state": {"method": "r²SCAN+rVV10", "program": "dft", "energy_above_hull_meV_per_atom": 73, "magnetic_order": "none"}, "notes_on_the_results": {"notes": ["The parameters are for atoms at rest. Velocities are for the γ ray of 77.3 keV. The splitting has the sign of eQVzz, for the ground level's tabulated quadrupole moment Q of +547 mb (Stone, IAEA, INDC(NDS)-0833, 2021).", "At Au the isomer shift comes out as −0.76 mm/s.", "By Löwdin's projections in the DFT code, Au's d orbitals hold 9.75 electrons, and dxy + dx²−y² − (dxz + dyz)/2 − dz² is +0.03, with z along the axis of Vzz. These counts move charge from anions to cations, so they compare only between sites with like neighbours, and to about 0.03 electron. A positive imbalance makes Vzz more positive, but uneven p orbitals, which aren't counted, often outweigh it.", "The isomer shift is against a source in Pt, from the density at the nucleus by a straight line that is fitted to the measured shifts of 12 sites. It misses those by nearly a fifth of their range, so the shift isn't given as a value."]}, "run_times": {"this_property": ["r²SCAN+rVV10 single point with electric field gradients (12 atoms, 120 k-points): 15 s on 4 vCPUs (Intel Xeon).", "r²SCAN+rVV10 single point (12 atoms, 120 k-points): 41 s on 4 vCPUs (AMD EPYC).", "Together these used 3.7 vCPU-minutes."]}}